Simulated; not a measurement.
{"formula": "K3Sr2NpSe6", "space_group": "C2/m", "property": "magnetic ground state among collinear orders", "method": {"name": "r²SCAN+rVV10", "program": "dft", "known_error": "On compounds of Ce, Yb and the actinides in our tests, it told rightly whether a magnet has a net moment or is an antiferromagnet in 29 of 41, and gave moments to 30 of 43 that have no magnetic order."}, "notes": ["The moments are spins alone, and a site's is that within a sphere whose radius is about 0.4 of its atom's shortest bond.", "A label such as Se1 counts that element's sites, in the structure's order.", "A partly filled 5f shell has several states in r²SCAN, and a calculation can end in one that is up to 0.1 eV per atom above the lowest, with another gap and another ranking of the magnetic orders.", "The moments on neptunium are the spins alone, without the orbital moment, which opposes the spin and is usually as large or larger. The real moments on neptunium, and their order, may be quite different, or they may vanish.", "r²SCAN puts the filled 5f levels of neptunium too high and the empty ones too low, so the real gap may be much wider than r²SCAN's."], "caution": "Some of these results are doubtful; see the notes after them.", "values": {"magnetic_order": "antiferromagnetic", "kind_of_order_is_decided_in_this_method": true, "net_moment_μB_per_formula_unit": 0.0, "site_moments_μB": {"Np": [2.66, -2.66], "Se1": [0.1, -0.1], "Se2": [0.09, -0.09]}, "list_of_orders": [{"order": "the ground state's order (spins opposed in all of the Np–Np pairs at 7.56 Å and all at 7.91 Å)", "energy_meV_per_magnetic_atom": -3.9}, {"order": "spins opposed in half of the Np–Np pairs at 7.56 Å and all at 7.91 Å", "energy_meV_per_magnetic_atom": -3.2}, {"order": "spins opposed in all of the Np–Np pairs at 7.56 Å and none at 7.91 Å", "energy_meV_per_magnetic_atom": -3.1}, {"order": "spins opposed in none of the Np–Np pairs at 7.56 Å and all at 7.91 Å", "energy_meV_per_magnetic_atom": -2.8}, {"order": "parallel spins", "energy_meV_per_magnetic_atom": 0}]}, "structure": {"cell": {"a": 7.6, "b": 13.061, "c": 7.908, "beta": 108.51}, "sites": [["K", "2a", 0, 0, 0], ["K", "4g", 0, 0.3272, 0], ["Sr", "4h", 0, 0.1666, 0.5], ["Np", "2d", 0, 0.5, 0.5], ["Se", "4i", 0.2695, 0, 0.7117], ["Se", "8j", 0.2239, 0.3488, 0.7132]], "relaxed_in": "r²SCAN+rVV10", "starting_structure": "a calculated one from the Alexandria database"}, "ground_state": {"method": "r²SCAN+rVV10", "program": "dft", "energy_above_hull_meV_per_atom": null}, "notes_on_the_results": {"notes": ["By their coarse meshes of k-points, the list's energies can be several meV off.", "Spins are opposed in all of the Np–Np pairs at 7.56 Å and in none at 7.60 Å. With its spins parallel, the net moment is 2.00 μB per formula unit, which counts the spin outside the spheres too.", "This is the lowest state found from seven collinear starts. The list's distances and energies, per Np, are from rougher runs with fewer k-points, on the structure relaxed from parallel spins. With the full k-points, and relaxed only where that promised a gain, this state lies 3.7 meV per Np below parallel spins. Relaxing this order promised next to no gain, so its structure is the one to which the parallel start relaxed. The list leaves out further states.", "The f electrons can settle in several states here, and a plain start needn't reach the lowest. So after a first relaxation and search of the magnetic orders, the DFT code searched for it, on coarse settings and with no symmetry imposed. The r²SCAN+rVV10 structure and order were then found again, starting from that search's orbitals. A lower state may still exist, as in a larger cell. The starts and orders that this record tells of are the second search's. Each search of the orbitals was also tried with a negligible U, of 10⁻⁶ eV, which can change where it ends. The crystal isn't compared with competing phases, since their orbitals weren't searched in that way. The ground state wasn't run with spin–orbit coupling."]}}